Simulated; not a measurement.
{"formula": "La2O2(SO4)", "space_group": "C2/c", "property": "orbital make-up of the electronic states", "method": {"name": "r²SCAN, with Löwdin's projections of the states", "program": "our DFT code", "known_error": "In our tests on 61 crystals, our DFT code and VASP agreed within 0.05 eV on a centre and 1 point on a share nine times in ten, but another choice of orbitals often changes a share by 10 to 60% of itself, and typically moves a centre by 0.1 eV, or by 0.3 for an early metal's d and 0.7 for a metal's p."}, "notes": ["Our DFT code projects the states on free atoms' orbitals, made orthogonal by Löwdin's method, and our own script averages over energy, so counts and shares are approximate.", "A shell's centre is the mean energy of the middle 80% of its filled states, over all its element's atoms, and its marks are the means around their 10% and 90% points. Its count includes its share of the bonds, so a formally empty shell has one too.", "What a shell has below the lowest energy that is counted, as in the 2s bands of N, O and F, is left out, so its count can be short.", "Energies are from the valence-band top, and states are counted down to −12 eV. A shell may have gaps between its marks, so its centre is a mean and needn't be a level. Weight in a distant band can pull a mark far out, and the centre too.", "The shares of the highest filled and the lowest empty state are means over any states that are degenerate with them. Those within 0.3 eV can differ, since a flatter band nearby can outweigh that state.", "The rest of the states lies in shells that aren't named, such as most elements' outer s, or in no orbital, as between the atoms. Most metals' empty p shells aren't projected on, so their neighbours' counts and shares take in part of that weight.", "The d shell of La is wide enough to take in part of the neighbours' states, so its weight in the filled states can be too high.", "The f shell of La is empty in the free atom, so its count is mixed in from other states, and its weight in the filled states depends much on the projection.", "r²SCAN puts the empty f levels of La too low, so their share of the lowest empty states can be too high.", "The remaining notes are on the crystal's structure and ground state.", "The gap in r²SCAN is typically 20 to 30% too narrow, by our tests."], "values": {"filled_shells": {"La 5d": {"electrons_per_atom": 1.1, "centre_eV": -1.87, "lower_mark_eV": -5.5, "upper_mark_eV": -0.6}, "La 4f": {"electrons_per_atom": 0.2, "centre_eV": -0.91, "lower_mark_eV": -3.2, "upper_mark_eV": -0.1}, "S 3p": {"electrons_per_atom": 1.2, "centre_eV": -6.68, "lower_mark_eV": -7.0, "upper_mark_eV": -5.2}, "O 2p": {"electrons_per_atom": 4.8, "centre_eV": -2.41, "lower_mark_eV": -6.4, "upper_mark_eV": -0.5}}, "shares_within_0.3_eV_of_the_valence_band_top_percent": {"O 2p": 88, "La 4f": 4, "La 5d": 3, "the rest": 4}, "shares_within_0.3_eV_of_the_conduction_band_bottom_percent": {"La 4f": 72, "La 5d": 21, "O 2p": 2, "S 3p": 1, "the rest": 4}, "shares_of_the_highest_filled_state_percent": {"O 2p": 89, "La 4f": 4, "La 5d": 2, "the rest": 4}, "shares_of_the_lowest_empty_state_percent": {"La 4f": 60, "La 5d": 31, "S 3p": 2, "O 2p": 2, "the rest": 5}}, "structure": {"cell": {"a": 14.41, "b": 4.289, "c": 8.387, "beta": 107.04}, "sites": [["La", "8f", 0.1673, 0.0058, 0.0836], ["S", "4e", 0, 0.442, 0.25], ["O", "8f", 0.001, 0.2387, 0.3942], ["O", "8f", 0.0888, 0.3658, 0.793], ["O", "8f", 0.2474, 0.4869, 0.6236]], "relaxed_in": "r²SCAN", "starting_structure": "a calculated one from the Materials Project"}, "ground_state": {"method": "r²SCAN", "program": "our DFT code", "energy_above_hull_meV_per_atom": 0, "magnetic_order": "none"}, "run_times": {"this_property": ["Our DFT code, r²SCAN single point with density of states (18 atoms, 108 k-points, 1,372-point k-mesh for the density of states): 31 s on 16 vCPUs (AMD EPYC)."]}}